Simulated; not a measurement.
{"formula": "Sr2GaSiP", "space_group": "P2_1/m", "property": "phonon spectrum", "method": {"name": "harmonic phonons by finite displacements in r²SCAN+rVV10", "program": "The DFT code for the forces and phonopy 4.13 for the interpolation, with our own scripts for the force constants and sums", "known_error": "In our tests of r²SCAN on insulators without moments, the highest optical frequency at Γ, without any longitudinal shift, was typically 1.3% from the measured one (91 crystals) and the entropy at 298 K 1.2% (62), with nine in ten within about 6 and 4%, but one soft polar mode was 30% too low."}, "notes": ["The force constants are from frozen waves at 8 distinct wavevectors, on a superlattice that is at least 8 Å across. The softest waves were calculated again with more k-points.", "The band gap in r²SCAN+rVV10 is too small for Born charges, so the LO–TO splitting is left out near Γ, and the top of each band of modes may be too low. So may the highest frequency, and any gap between the bands may be too wide or not be real.", "On a superlattice under 10 Å across the displacements may be off by 5% or more, since it has few of the long waves on which they rest.", "The sums over the modes are given whether or not the crystal survives to each temperature, and leave out anharmonicity and thermal expansion.", "An instability between the calculated wavevectors could be missed, as could a weak one to a uniform strain.", "The Debye temperature is that of a Debye spectrum with the same mean frequency, and can lie far from the usual one, which rests on the sound waves.", "The dispersion's lines are in the reciprocal axes of the conventional cell, and run from Γ up to the wave that doubles the primitive cell. A point with * is interpolated, which is least sure for the lowest branches, and can make a real mode imaginary. On a superlattice under 10 Å across, a low mode with * can be off by half or more, as one was in our test of HfVGe. Without the LO–TO splitting, its longitudinal modes may be too low at ζ = 0, and any interpolated point is less sure.", "Wavevectors q are in the reciprocal axes of the conventional cell."], "caution": "Some of these results are doubtful; see the notes after them.", "values": {"has_imaginary_modes": false, "highest_frequency_cm-1": 388, "optical_frequencies_at_gamma_cm-1": [64, 66, 71, 72, 80, 84, 92, 105, 108, 116, 123, 128, 130, 149, 154, 172, 177, 231, 234, 241, 245, 274, 276, 287, 294, 361, 379], "frequencies_at_zone_boundary_cm-1": {"q = (0, 0, 1/2)": [34, 44, 45, 45, 68, 75, 83, 84, 84, 87, 101, 106, 108, 109, 134, 136, 151, 155, 175, 183, 232, 232, 255, 256, 274, 277, 290, 292, 367, 378], "q = (1/2, 0, 1/2)": [41, 42, 49, 57, 75, 81, 81, 86, 92, 98, 105, 107, 108, 109, 133, 133, 143, 149, 171, 179, 231, 232, 243, 247, 276, 278, 292, 292, 378, 388], "q = (1/2, 0, 0)": [43, 44, 54, 56, 57, 65, 78, 85, 92, 105, 107, 107, 115, 117, 128, 130, 150, 156, 161, 174, 232, 232, 242, 248, 275, 278, 290, 293, 380, 388], "q = (1/2, 1/2, 1/2)": [58, 58, 79, 79, 92, 92, 95, 95, 117, 117, 126, 126, 131, 131, 146, 146, 152, 152, 160, 160, 231, 231, 243, 243, 269, 269, 308, 308, 358, 358], "q = (1/2, 1/2, 0)": [60, 60, 75, 75, 88, 88, 105, 105, 112, 112, 126, 126, 130, 130, 146, 146, 148, 148, 167, 167, 231, 231, 243, 243, 268, 268, 308, 308, 358, 358], "q = (0, 1/2, 0)": [64, 64, 81, 81, 91, 91, 103, 103, 106, 106, 131, 131, 134, 134, 143, 143, 152, 152, 154, 154, 231, 231, 246, 246, 268, 268, 308, 308, 364, 364], "q = (0, 1/2, 1/2)": [64, 64, 79, 79, 90, 90, 104, 104, 110, 110, 131, 131, 135, 135, 143, 143, 148, 148, 158, 158, 231, 231, 246, 246, 268, 268, 308, 308, 363, 363]}, "dispersion_cm-1": {"(ζ, 0, 0)": {"ζ = 0": [0, 0, 0, 64, 66, 71, 72, 80, 84, 92, 105, 108, 116, 123, 128, 130, 149, 154, 172, 177, 231, 234, 241, 245, 274, 276, 287, 294, 361, 379], "ζ = 1/4*": [26, 27, 47, 60, 62, 66, 77, 79, 92, 94, 106, 108, 114, 116, 124, 143, 148, 155, 167, 175, 231, 233, 241, 246, 273, 278, 288, 294, 371, 384], "ζ = 1/2": [43, 44, 54, 56, 57, 65, 78, 85, 92, 105, 107, 107, 115, 117, 128, 130, 150, 156, 161, 174, 232, 232, 242, 248, 275, 278, 290, 293, 380, 388]}, "(0, ζ, 0)": {"ζ = 0": [0, 0, 0, 64, 66, 71, 72, 80, 84, 92, 105, 108, 116, 123, 128, 130, 149, 154, 172, 177, 231, 234, 241, 245, 274, 276, 287, 294, 361, 379], "ζ = 1/4*": [48, 57, 65, 70, 80, 82, 88, 88, 105, 110, 115, 126, 129, 130, 132, 136, 142, 148, 160, 167, 236, 237, 246, 247, 264, 265, 298, 301, 360, 373], "ζ = 1/2": [64, 64, 81, 81, 91, 91, 103, 103, 106, 106, 131, 131, 134, 134, 143, 143, 152, 152, 154, 154, 231, 231, 246, 246, 268, 268, 308, 308, 364, 364]}, "(0, 0, ζ)": {"ζ = 0": [0, 0, 0, 64, 66, 71, 72, 80, 84, 92, 105, 108, 116, 123, 128, 130, 149, 154, 172, 177, 231, 234, 241, 245, 274, 276, 287, 294, 361, 379], "ζ = 1/4*": [20, 24, 39, 58, 59, 71, 81, 82, 85, 90, 106, 108, 108, 116, 128, 140, 149, 154, 174, 179, 231, 233, 246, 252, 275, 276, 288, 293, 364, 379], "ζ = 1/2": [34, 44, 45, 45, 68, 75, 83, 84, 84, 87, 101, 106, 108, 109, 134, 136, 151, 155, 175, 183, 232, 232, 255, 256, 274, 277, 290, 292, 367, 378]}}, "density_of_states": {"bin_width_cm-1": 20, "percent_of_modes": [0, 1, 6, 10, 10, 12, 12, 11, 5, 0, 0, 6, 7, 7, 3, 3, 0, 0, 5, 1]}, "mean_frequency_cm-1": 167, "mean_frequency_by_element_cm-1": {"Sr": 108, "Ga": 152, "Si": 217, "P": 252}, "debye_temperature_of_the_mean_frequency_K": 321, "widest_gap_cm-1": 50, "branch_groups": [{"branches": 20, "range_cm-1": [0, 183], "kinetic_energy_percent": {"Sr": 57, "Ga": 24, "Si": 14}}, {"branches": 6, "range_cm-1": [231, 279], "kinetic_energy_percent": {"P": 58, "Si": 25}}, {"branches": 2, "range_cm-1": [287, 308], "kinetic_energy_percent": {"Si": 84, "Ga": 13}}, {"branches": 2, "range_cm-1": [358, 388], "kinetic_energy_percent": {"P": 74, "Ga": 24}}], "zero_point_energy_meV_per_atom": 31.1, "vibrational_free_energy_meV_per_atom": {"50 K": 30, "100 K": 26, "200 K": 5, "298 K": -26, "600 K": -165, "1000 K": -408}, "vibrational_entropy_J_per_K_mol_atoms": {"50 K": 4.4, "100 K": 12.8, "200 K": 26.1, "298 K": 35.1, "600 K": 51.9, "1000 K": 64.5}, "isochoric_heat_capacity_J_per_K_mol_atoms": {"50 K": 8.3, "100 K": 16.0, "200 K": 21.7, "298 K": 23.3, "600 K": 24.5, "1000 K": 24.8}, "isochoric_specific_heat_at_298_K_J_per_g_K": 0.384, "mean_on_site_force_constant_N_per_m": {"Sr": 71, "Ga": 125, "Si": 87, "P": 130}, "rms_displacement_along_one_axis_at_298_K_Å": {"Sr": 0.112, "Ga": 0.103, "Si": 0.109, "P": 0.102}, "rms_displacement_along_one_axis_at_0_K_Å": {"Sr": 0.046, "Ga": 0.046, "Si": 0.058, "P": 0.053}, "rms_displacement_by_axis_at_298_K_Å": {"Sr": {"a": 0.127, "b": 0.102, "c": 0.106}, "Ga": {"a": 0.102, "b": 0.101, "c": 0.11}, "Si": {"a": 0.111, "b": 0.092, "c": 0.123}, "P": {"a": 0.101, "b": 0.101, "c": 0.107}}}, "structure": {"cell": {"a": 7.446, "b": 4.199, "c": 9.317, "beta": 107.5}, "sites": [["Sr", "2e", 0.1842, 0.25, 0.4029], ["Sr", "2e", 0.231, 0.25, 0.964], ["Ga", "2e", 0.5024, 0.25, 0.7344], ["Si", "2e", 0.68, 0.25, 0.3004], ["P", "2e", 0.823, 0.25, 0.8232]], "relaxed_in": "r²SCAN+rVV10", "starting_structure": "a calculated one from the Alexandria database"}, "ground_state": {"method": "r²SCAN+rVV10", "program": "dft", "energy_above_hull_meV_per_atom": 102, "magnetic_order": "none"}, "notes_on_the_results": {"notes": ["With so small a gap the electrons are smeared by 0.15 eV, as a metal's are, which can put some of them across it.", "The zone's boundary is listed only where a wave doubles the cell. The softest mode there has 46% of its kinetic energy on Sr, 31% on Ga, 12% on P and 11% on Si, and moves the atoms mostly along a.", "The remaining notes are on the crystal's structure and ground state.", "In r²SCAN+rVV10, a gap as narrow as this crystal's is often half the real one, or less."]}, "run_times": {"this_property": ["r²SCAN+rVV10 single point, 94 runs: from 11 s (10 atoms, 256 k-points) to 1.8 min (20 atoms, 288 k-points) on 16 vCPUs, summing to 67 min.", "phonopy, phonon spectrum and thermal properties from given force constants (10 atoms): 1 s on 4 vCPUs (AMD EPYC).", "phonopy, phonon density of states from given force constants (10 atoms): 1 s on 4 vCPUs (AMD EPYC).", "phonopy, phonon dispersion from given force constants (10 atoms): 1 s on 4 vCPUs (AMD EPYC).", "Together these used 18 vCPU-hours."]}}